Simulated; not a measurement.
{"formula": "Mg2BrCl3", "space_group": "R-3m", "property": "point defect", "of": {"defect": "Se on Br's site"}, "method": {"name": "HSE06 supercell at one k-point, with the atoms held where r²SCAN+rVV10 left them after a search in PBEsol, and corrected for its size", "program": "VASP 6.6.1, with our DFT code for the band gap and the permittivities, and pydefect 0.10.1 for the correction"}, "notes": ["Charges from +3 to −1 were calculated, in a supercell of 48 atoms whose images lie 10.4 Å apart. There, at one mean-value k-point, away from Γ, VASP relaxed 18 defect structures with PBEsol, and then, with r²SCAN+rVV10, the best at each charge that the defect held. A relaxation stops, often at its first step in the second functional, once it is predicted to gain under 4 meV more in the first or 8 meV in the second, and that gain is counted. One that runs out of steps may have up to 50 meV left. The size correction (after Kumagai and Oba) uses a static permittivity of 3.5 to 6.3 by axis.", "The remaining notes are on the crystal's structure and ground state.", "The gap of a halide in r²SCAN+rVV10 is typically 25 to 35% too narrow, by our tests."], "caution": "Some of these results are doubtful; see the notes after them.", "values": {"host_band_gap_eV": 6.52, "stable_charges": [3, 1, 0, -1], "transition_levels": [{"charges": "+3/+1", "above_valence_band_eV": 0.38, "below_conduction_band_eV": 6.14}, {"charges": "+1/0", "above_valence_band_eV": 1.48, "below_conduction_band_eV": 5.04}, {"charges": "0/-1", "above_valence_band_eV": 2.61, "below_conduction_band_eV": 3.91}]}, "structure": {"cell": {"a": 7.346, "c": 18.01}, "sites": [["Mg", "3a", 0, 0, 0], ["Mg", "9e", 0.5, 0, 0], ["Br", "6c", 0, 0, 0.2459], ["Cl", "18h", 0.1657, 0.8343, 0.5921]], "relaxed_in": "r²SCAN+rVV10", "starting_structure": "a calculated one from the Alexandria database"}, "ground_state": {"method": "r²SCAN+rVV10", "program": "our DFT code", "energy_above_hull_meV_per_atom": 5, "magnetic_order": "none"}, "notes_on_the_results": {"notes": ["VASP then ran HSE06 on five of the defect's structures and on the perfect cell, with the atoms held. Those are the states that were stable in r²SCAN or might become so, and the hybrid hasn't tested any other charge. The valence-band top is the perfect cell's highest level, moved by r²SCAN's step from its k-point to the true top, and the gap of 6.5 eV is HSE06's by our DFT code.", "As the Fermi level rises through the gap, the defect's charge goes from +3 to +1, then 0, then −1. (+3/+1) lies 0.38 eV above the valence-band top and 6.14 eV below the conduction-band bottom. It takes more than one electron at once (negative U), and there the charge +2 lies 0.14 eV higher. (+1/0) lies 1.48 eV above the valence-band top and 5.04 eV below the conduction-band bottom. (0/−1) lies 2.61 eV above the valence-band top and 3.91 eV below the conduction-band bottom.", "Counting from the valence-band top, the study from r²SCAN+rVV10's energies, in the same gap, has (+3/+1) at 0.36 eV; (+1/0) at 1.30 eV; (0/−1) at 2.63 eV.", "At a charge of −1, it has 3 Mg at 2.50 Å, where Br had 3 Mg at 2.64 Å. At a charge of 0, with one unpaired electron and 81% of the atoms' spin on one Se, it has 3 Mg at 2.60 Å, where Br had 3 Mg at 2.64 Å. At a charge of +1, it has 1 Cl at 2.25 Å and 2 Mg at 2.69 to 2.76 Å, where Br had 3 Mg at 2.64 Å (of which 1 Mg is now 3.17 Å away), and lies 0.4 Å off the site, and one Cl atom has moved 1.1 Å towards the defect's site. At a charge of +3, it has 4 Cl at 2.28 to 2.71 Å, where Br had 3 Mg at 2.64 Å (of which 3 Mg are now 3.85 to 4.69 Å away), and lies 2.0 Å off the site.", "At a charge of +3 it has moved so far that it is really an interstitial beside a vacancy. Only the nearest neighbours are listed, so longer bonds may be left out.", "In the study in r²SCAN, the last hole at a charge of +3 is bound hardly more deeply, if at all, than one that traps itself in the perfect crystal, which gains 0.65 eV with its self-interaction avoided. So it may belong or pass to the host, and that charge may not be stable. HSE06 often makes so wide a gap too narrow, by a few tenths of an eV or, in the widest, by over 2 eV, so levels may lie further from one edge or both than is given, and one just inside the true gap may be missed."], "on_the_method": {"known_error": "Only two deep acceptors' levels were checked, which were 0.06 and 0.13 eV deeper than measured."}}, "run_times": {"this_property": ["Our DFT code, r²SCAN single point, 2 runs (12 atoms): 6 s (3×3×3 k-mesh) and 7 s (5×5×5 k-mesh) on 4 vCPUs.", "Our DFT code, r²SCAN single point with band energies, 3 runs (12 atoms): from 6 s (3×3×3 k-mesh, bands at 3 k-points) to 8 s (4×4×4 k-mesh, bands at 4 k-points) on 4 vCPUs, summing to 22 s.", "Our DFT code, HSE06 single point (12 atoms, 25 k-points): 17 s on 16 vCPUs (Intel Xeon).", "Our DFT code, r²SCAN DFPT Γ-point phonons, permittivity and Born charges with their ground state (12 atoms, 3×3×3 k-mesh, further k-points of its own for the field's response): 21 s on 16 vCPUs (Intel Xeon).", "pydefect, finite-size charge corrections, 23 runs: 1 to 3 s each on 4 vCPUs, summing to 47 s.", "Its runs, timed or not, include those on the perfect crystal, and the semilocal search for the defect's structures."]}}